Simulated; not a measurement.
{"material": "PbSnO₃/K₀.₅Ag₀.₅Ta₀.₇₅Nb₀.₂₅O₃ on PbSnO₃(001)", "family": "junctions of perovskite oxides", "design": {"substrate": "PbSnO3", "face": "001", "first": "PbSnO3", "second": "K0.5Ag0.5Ta0.75Nb0.25O3"}, "junction": "PbSnO₃/K₀.₅Ag₀.₅Ta₀.₇₅Nb₀.₂₅O₃ on PbSnO₃(001)", "structure": "perovskite", "substrate": "PbSnO₃", "face": "(001)", "method": {"program": "dft", "version": "0.2.0 for most permittivities and relaxations of superlattices", "settings": "PAW at 520 eV. Each layer is relaxed in r²SCAN as a strained bulk crystal. Its band edges are those of a dielectric-dependent hybrid, which is PBE0 with its share of exact exchange set once to the inverse of the layer's electronic permittivity in r²SCAN. r²SCAN adds the shifts from a finer k-mesh and from spin–orbit coupling. The potentials at the atoms of an r²SCAN superlattice line up the two layers, whose middles are held while the interfaces relax, and the barriers are the mean of its two interfaces'."}, "check_against_measurements": {"summary": "The barrier for holes was compared with five measured junctions (Schafranek et al., 2011; Treske et al., 2015; Baniecki et al., 2017; Kim et al., 2019; Hoffmann et al., 2026), which are too few for a verdict. Two of the five are photoemission values that their authors think 0.3 and 0.4 eV too small, and two more junctions were left out since laboratories disagree. Its mean error was 0.58 eV in a value, more than the measured values' mean size of 0.34 eV, and 0.43 eV in a change between two junctions, which beats predicting no change (0.73 eV) only through one of the five. Two barriers calculated as 1.1 eV were measured as 0.16 and 0.30 eV, and one calculated as −0.54 eV as 0.15 eV. HSE06, which hadn't been chosen beforehand, did better on the same five, with 0.37 eV in a value and 0.16 eV in a change. The barrier for electrons did worse than predicting no change, with a mean error of 1.2 eV on six junctions, whose values were derived from valence offsets and gaps, or from tunnelling fits that their authors call underestimates (Kim et al., 2017 and 2019; Cho et al., 2021). Alloys and the gaps are unchecked.", "properties": {"barrier for holes": {"bar": "missed, with too few cases, an error in a change of 0.43 eV, against a bar of 0.35 and 0.73 for predicting no change, and an error in a value of 0.58 eV, against a bar of 0.17", "least_change_taken_as_resolved": "0.75 eV"}}, "failed": {"barrier for electrons": "an error in a change of 0.83 eV, against a bar of 0.13 and 0.27 for predicting no change"}}, "warnings": "An alloy is one small ordered cell, the interfaces are undoped, and the atoms don't vibrate. Whether a layer could be grown, or would relax its strain, separate or take another structure, is untested. Each bulk layer keeps a centre of inversion, so a ferroelectric is calculated unpolarised. The superlattice's free planes can polarise. In five junctions with a titanate, barring their moves in the plane changed the r²SCAN line-up by up to 0.05 eV. Relaxed in the DFT code's r²SCAN, eleven alloys' lattice constants lay from 0.1% below to 0.8% above the interpolated ones, so an alloy's strains can be out by that much. Two B cations in equal amounts are in rock-salt order, whose gap may be far from a random alloy's. The layers share an AO plane at one interface and a BO₂ plane at the other, and the barriers are the mean of the two. Those planes leave no charge even where the cations' valences differ, so any electron gas is left out.", "definitions": "The barrier for electrons is the second layer's conduction edge less the first's, and that for holes is the first's valence edge less the second's. Of the four methods, the last is the result, and the only one that the check against measurements speaks of. The substrate only sets the lattice in the plane. Strain is positive under tension, against a lattice that in an alloy is interpolated linearly between calculated ones.", "barriers_from_the_first_layer_into_the_second_eV": {"r²SCAN": {"electrons": -0.291, "holes": 0.229}, "HSE06": {"electrons": -0.187, "holes": 0.356}, "dielectric-dependent hybrid": {"electrons": -0.148, "holes": 0.313}, "that hybrid with spin–orbit coupling": {"electrons": -0.147, "holes": 0.297}}, "calculated_alignment": "staggered (type II)", "layers": [{"material": "PbSnO₃", "is_an_ordered_model_of_an_alloy": false, "strains_along_the_cell_vectors_in_the_plane_percent": [0.0, 0.0], "principal_strains_in_the_plane_percent": [0.0, 0.0], "strain_along_the_growth_percent": -0.24, "mean_bonds_A": {"Sn–O": 2.066}, "mean_B_O_B_angles_degrees": {"in the plane": 160.4, "across the plane": 159.3}, "electronic_permittivity_r2scan": 5.58, "share_of_exact_exchange": 0.179, "orbitals_of_the_edges_r2scan": {"valence": {"O 2p": 0.794, "Pb 6s": 0.194, "Pb 6p": 0.005}, "conduction": {"O 2s": 0.125, "O 2p": 0.263, "Sn 5s": 0.56, "Pb 6s": 0.045, "Pb 6p": 0.006}}, "gap_eV": {"r²SCAN": 2.191, "HSE06": 2.878, "dielectric-dependent hybrid": 3.022, "that hybrid with spin–orbit coupling": 3.003}, "structure_before_relaxing_A": {"symbols": ["O", "O", "O", "O", "O", "O", "O", "O", "O", "O", "O", "O", "Sn", "Sn", "Sn", "Sn", "Pb", "Pb", "Pb", "Pb"], "cell": [[5.759, 0.0, 0.0], [0.0, 5.759, 0.0], [0.0, 0.0, 8.144]], "positions": [[1.295775, 1.583725, -0.203611], [4.175275, 1.295775, 0.203611], [1.583725, 4.463225, -0.203611], [4.463225, 4.175275, 0.203611], [0.287934, 0.0, 2.036], [2.591566, 2.8795, 2.036], [1.295775, 1.583725, 4.275611], [4.175275, 1.295775, 3.868389], [1.583725, 4.463225, 4.275611], [4.463225, 4.175275, 3.868389], [-0.287934, 0.0, 6.108], [3.167434, 2.8795, 6.108], [0.0, 0.0, 0.0], [2.8795, 2.8795, 0.0], [0.0, 0.0, 4.072], [2.8795, 2.8795, 4.072], [2.8795, 0.0, 2.036], [0.0, 2.8795, 2.036], [2.8795, 0.0, 6.108], [0.0, 2.8795, 6.108]]}, "structure_after_relaxing_A": {"symbols": ["O", "O", "O", "O", "O", "O", "O", "O", "O", "O", "O", "O", "Sn", "Sn", "Sn", "Sn", "Pb", "Pb", "Pb", "Pb"], "cell": [[5.759, 0.0, 0.0], [0.0, 5.759, 0.0], [0.0, 0.0, 8.124748]], "positions": [[1.300225, 1.57681, 7.831419], [4.179725, 1.30269, 0.293329], [1.579275, 4.45631, 7.831419], [4.458775, 4.18219, 0.293329], [0.369822, 0.029134, 2.031187], [2.509678, 2.908634, 2.031187], [1.300225, 1.57681, 4.355703], [4.179725, 1.30269, 3.769045], [1.579275, 4.45631, 4.355703], [4.458775, 4.18219, 3.769045], [5.389178, -0.029134, 6.093561], [3.249322, 2.850366, 6.093561], [0.0, -0.0, 0.0], [2.8795, 2.8795, 0.0], [0.0, -0.0, 4.062374], [2.8795, 2.8795, 4.062374], [2.92934, -0.06949, 2.031187], [-0.04984, 2.81001, 2.031187], [2.82966, 0.06949, 6.093561], [0.04984, 2.94899, 6.093561]]}}, {"material": "K₀.₅Ag₀.₅Ta₀.₇₅Nb₀.₂₅O₃", "is_an_ordered_model_of_an_alloy": true, "strains_along_the_cell_vectors_in_the_plane_percent": [2.84, 2.84], "principal_strains_in_the_plane_percent": [2.84, 2.84], "strain_along_the_growth_percent": -0.56, "mean_bonds_A": {"Ta–O": 2.013, "Nb–O": 2.016}, "mean_B_O_B_angles_degrees": {"in the plane": 179.9, "across the plane": 180.0}, "electronic_permittivity_r2scan": 5.61, "share_of_exact_exchange": 0.178, "orbitals_of_the_edges_r2scan": {"valence": {"O 2p": 0.889, "Ag 4d": 0.111}, "conduction": {"O 2p": 0.005, "Ta 5d": 0.402, "Nb 4d": 0.58, "Ag 4d": 0.011}}, "gap_eV": {"r²SCAN": 2.129, "HSE06": 3.048, "dielectric-dependent hybrid": 3.186, "that hybrid with spin–orbit coupling": 3.153}, "structure_before_relaxing_A": {"symbols": ["O", "O", "O", "O", "O", "O", "O", "O", "O", "O", "O", "O", "Ta", "Ta", "Ta", "Nb", "K", "Ag", "K", "Ag"], "cell": [[5.759, 0.0, 0.0], [0.0, 5.759, 0.0], [0.0, 0.0, 7.787085]], "positions": [[1.295775, 1.583725, -0.194692], [4.175275, 1.295775, 0.194692], [1.583725, 4.463225, -0.194692], [4.463225, 4.175275, 0.194692], [0.287928, 0.0, 1.946771], [2.591572, 2.8795, 1.946771], [1.295775, 1.583725, 4.088234], [4.175275, 1.295775, 3.698851], [1.583725, 4.463225, 4.088234], [4.463225, 4.175275, 3.698851], [-0.287928, 0.0, 5.840314], [3.167428, 2.8795, 5.840314], [0.0, 0.0, 0.0], [2.8795, 2.8795, 0.0], [0.0, 0.0, 3.893542], [2.8795, 2.8795, 3.893542], [2.8795, 0.0, 1.946771], [0.0, 2.8795, 1.946771], [2.8795, 0.0, 5.840314], [0.0, 2.8795, 5.840314]]}, "structure_after_relaxing_A": {"symbols": ["O", "O", "O", "O", "O", "O", "O", "O", "O", "O", "O", "O", "Ta", "Ta", "Ta", "Nb", "K", "Ag", "K", "Ag"], "cell": [[5.759, 0.0, 0.0], [0.0, 5.759, 0.0], [0.000875, 5.4e-05, 7.874646]], "positions": [[1.440369, 1.441657, 7.873863], [4.319821, 1.441899, -0.000274], [1.440054, 4.317155, 7.87492], [4.319505, 4.317397, 0.000783], [0.00063, 0.00061, 1.966842], [2.879298, 2.879105, 1.970339], [1.435528, 1.43829, 3.938207], [4.325198, 1.4391, 3.937503], [1.434677, 4.319954, 3.937143], [4.324346, 4.320764, 3.936439], [5.759244, -0.000556, 5.907805], [2.880577, 2.879949, 5.904307], [0.0, 0.0, -0.0], [2.8795, 2.8795, -0.0], [0.000437, 2.7e-05, 3.937323], [2.879937, 2.879527, 3.937323], [2.879724, 0.000303, 1.972804], [-9.6e-05, 2.879538, 1.977334], [2.88015, -0.000249, 5.901842], [0.000971, 2.879516, 5.897312]]}}], "superlattice": {"thicknesses_A": {"K₀.₅Ag₀.₅Ta₀.₇₅Nb₀.₂₅O₃": 21.7, "PbSnO₃": 26.4}, "atoms_held": [1, 3, 6, 8, 11, 14, 17, 20, 23, 26, 29, 31, 34, 36, 39, 42, 45, 48, 51, 53, 56, 59, 63, 66, 70, 73, 76, 79, 82, 85, 89, 92, 95, 98, 102, 105, 108, 111, 115, 118], "structure_before_relaxing_A": {"symbols": ["O", "O", "O", "O", "O", "O", "O", "O", "O", "O", "O", "O", "O", "O", "O", "O", "O", "O", "O", "O", "O", "O", "O", "O", "O", "O", "O", "O", "O", "O", "O", "O", "O", "Ta", "Ta", "Ta", "Ta", "Ta", "Ta", "Ta", "Ta", "Nb", "Nb", "Nb", "K", "K", "K", "Ag", "Ag", "Ag", "K", "K", "Ag", "Ag", "Ag", "O", "O", "O", "O", "O", "O", "O", "O", "O", "O", "O", "O", "O", "O", "O", "O", "O", "O", "O", "O", "O", "O", "O", "O", "O", "O", "O", "O", "O", "O", "O", "O", "O", "O", "O", "O", "O", "O", "O", "Sn", "Sn", "Sn", "Sn", "Sn", "Sn", "Sn", "Sn", "Sn", "Sn", "Sn", "Sn", "Sn", "Pb", "Pb", "Pb", "Pb", "Pb", "Pb", "Pb", "Pb", "Pb", "Pb", "Pb", "Pb", "Pb"], "cell": [[5.759, 0.0, 0.0], [0.0, 5.759, 0.0], [0.002406, 0.000148, 48.060708]], "positions": [[1.441901, 1.441751, 48.059924], [1.440369, 1.441657, 7.873863], [1.441244, 1.441711, 15.748509], [4.320696, 1.441953, 7.874372], [4.321571, 1.442007, 15.749018], [1.439179, 4.317101, 0.000274], [1.440054, 4.317155, 7.87492], [1.440929, 4.317209, 15.749566], [4.32038, 4.317451, 7.875429], [4.321255, 4.317505, 15.750075], [0.00063, 0.00061, 1.966842], [0.001505, 0.000664, 9.841488], [0.00238, 0.000718, 17.716134], [2.879298, 2.879105, 1.970339], [2.880173, 2.879159, 9.844985], [2.881048, 2.879213, 17.719631], [1.435528, 1.43829, 3.938207], [1.436403, 1.438344, 11.812853], [1.437278, 1.438398, 19.687499], [4.325198, 1.4391, 3.937503], [4.326073, 1.439154, 11.812149], [4.326948, 1.439208, 19.686795], [1.434677, 4.319954, 3.937143], [1.435552, 4.320008, 11.811789], [1.436427, 4.320062, 19.686435], [4.324346, 4.320764, 3.936439], [4.325221, 4.320818, 11.811085], [4.326096, 4.320872, 19.685731], [5.759244, 5.758444, 5.907805], [0.001119, 5.758498, 13.782451], [2.880577, 2.879949, 5.904307], [2.881452, 2.880003, 13.778953], [2.882327, 2.880057, 21.653599], [0.0, 0.0, -0.0], [0.000875, 5.4e-05, 7.874646], [0.00175, 0.000108, 15.749292], [2.880375, 2.879554, 7.874646], [2.88125, 2.879608, 15.749292], [0.000437, 2.7e-05, 3.937323], [0.001312, 8.1e-05, 11.811969], [0.002187, 0.000135, 19.686615], [2.879937, 2.879527, 3.937323], [2.880812, 2.879581, 11.811969], [2.881687, 2.879635, 19.686615], [2.879724, 0.000303, 1.972804], [2.880599, 0.000357, 9.84745], [2.881474, 0.000411, 17.722096], [5.758904, 2.879538, 1.977334], [0.000779, 2.879592, 9.85198], [0.001654, 2.879646, 17.726626], [2.88015, 5.758751, 5.901842], [2.881025, 5.758805, 13.776488], [0.000971, 2.879516, 5.897312], [0.001846, 2.87957, 13.771958], [0.002721, 2.879624, 21.646604], [1.302631, 1.576958, 23.393134], [1.302631, 1.576958, 31.517883], [1.302631, 1.576958, 39.64263], [4.182131, 1.302838, 23.979793], [4.182131, 1.302838, 32.10454], [4.182131, 1.302838, 40.229288], [4.179725, 1.30269, 0.293329], [1.581681, 4.456458, 23.393134], [1.581681, 4.456458, 31.517883], [1.581681, 4.456458, 39.64263], [4.461181, 4.182338, 23.979793], [4.461181, 4.182338, 32.10454], [4.461181, 4.182338, 40.229288], [4.458775, 4.18219, 0.293329], [0.372228, 0.029283, 25.71765], [0.372228, 0.029283, 33.842398], [0.372228, 0.029283, 41.967146], [2.512084, 2.908783, 25.71765], [2.512084, 2.908782, 33.842398], [2.512084, 2.908783, 41.967146], [1.302631, 1.576958, 28.042167], [1.302631, 1.576958, 36.166915], [1.302631, 1.576958, 44.291663], [4.182131, 1.302838, 27.455508], [4.182131, 1.302838, 35.580257], [4.182131, 1.302838, 43.705004], [1.581681, 4.456458, 28.042167], [1.581681, 4.456458, 36.166915], [1.581681, 4.456458, 44.291663], [4.461181, 4.182338, 27.455508], [4.461181, 4.182338, 35.580257], [4.461181, 4.182338, 43.705004], [5.391584, 5.730015, 21.655276], [5.391584, 5.730014, 29.780024], [5.391584, 5.730014, 37.904773], [5.391584, 5.730014, 46.029521], [3.251728, 2.850514, 29.780024], [3.251728, 2.850514, 37.904773], [3.251728, 2.850514, 46.029521], [0.002406, 0.000149, 23.686464], [0.002406, 0.000149, 31.811212], [0.002406, 0.000149, 39.935959], [2.881906, 2.879648, 23.686464], [2.881906, 2.879648, 31.811212], [2.881906, 2.879648, 39.935959], [2.8795, 2.8795, 0.0], [0.002406, 0.000149, 27.748838], [0.002406, 0.000149, 35.873586], [0.002406, 0.000149, 43.998334], [2.881906, 2.879648, 27.748838], [2.881906, 2.879648, 35.873586], [2.881906, 2.879648, 43.998334], [2.931746, 5.689659, 25.71765], [2.931746, 5.689659, 33.842398], [2.931746, 5.689659, 41.967146], [5.711566, 2.810158, 25.71765], [5.711566, 2.810158, 33.842398], [5.711566, 2.810158, 41.967146], [2.832066, 0.069639, 21.655276], [2.832066, 0.069639, 29.780024], [2.832066, 0.069639, 37.904773], [2.832066, 0.069639, 46.029521], [0.052246, 2.949138, 29.780024], [0.052246, 2.949138, 37.904773], [0.052246, 2.949138, 46.029521]]}, "structure_after_relaxing_A": {"symbols": ["O", "O", "O", "O", "O", "O", "O", "O", "O", "O", "O", "O", "O", "O", "O", "O", "O", "O", "O", "O", "O", "O", "O", "O", "O", "O", "O", "O", "O", "O", "O", "O", "O", "Ta", "Ta", "Ta", "Ta", "Ta", "Ta", "Ta", "Ta", "Nb", "Nb", "Nb", "K", "K", "K", "Ag", "Ag", "Ag", "K", "K", "Ag", "Ag", "Ag", "O", "O", "O", "O", "O", "O", "O", "O", "O", "O", "O", "O", "O", "O", "O", "O", "O", "O", "O", "O", "O", "O", "O", "O", "O", "O", "O", "O", "O", "O", "O", "O", "O", "O", "O", "O", "O", "O", "O", "Sn", "Sn", "Sn", "Sn", "Sn", "Sn", "Sn", "Sn", "Sn", "Sn", "Sn", "Sn", "Sn", "Pb", "Pb", "Pb", "Pb", "Pb", "Pb", "Pb", "Pb", "Pb", "Pb", "Pb", "Pb", "Pb"], "cell": [[5.759, 0.0, 0.0], [0.0, 5.759, 0.0], [0.002406, 0.000148, 48.060708]], "positions": [[1.402291, 1.430548, 47.836955], [1.440369, 1.441657, 7.873863], [1.431718, 1.426492, 15.702815], [4.320696, 1.441953, 7.874372], [4.311751, 1.453228, 15.765627], [1.513461, 4.422908, -0.210092], [1.440054, 4.317155, 7.87492], [1.433297, 4.339236, 15.729675], [4.32038, 4.317451, 7.875429], [4.315165, 4.299088, 15.787362], [0.113827, 0.046442, 1.965103], [0.001505, 0.000664, 9.841488], [0.05618, 0.039485, 17.720577], [2.659368, 2.860461, 2.018703], [2.880173, 2.879159, 9.844985], [2.724599, 2.844186, 17.705673], [1.417238, 1.430079, 4.030103], [1.436403, 1.438344, 11.812853], [1.415022, 1.420978, 19.821461], [4.311466, 1.453361, 3.897327], [4.326073, 1.439154, 11.812149], [4.293652, 1.4119, 19.608852], [1.425474, 4.362537, 3.997081], [1.435552, 4.320008, 11.811789], [1.475012, 4.368261, 19.737634], [4.321146, 4.306383, 3.876689], [4.325221, 4.320818, 11.811085], [4.358828, 4.269511, 19.499353], [5.705186, 5.754595, 5.918147], [0.001119, 5.758498, 13.782451], [2.885857, 2.890916, 5.901864], [2.881452, 2.880003, 13.778953], [3.116361, 2.949944, 21.613089], [-0.020653, 0.02516, 0.027622], [0.000875, 5.4e-05, 7.874646], [0.15747, 0.005101, 15.746417], [2.880375, 2.879554, 7.874646], [3.04025, 2.87621, 15.75106], [0.177401, 0.015871, 3.960985], [0.001312, 8.1e-05, 11.811969], [0.166998, -0.001892, 19.686983], [3.074287, 2.882775, 3.923974], [2.880812, 2.879581, 11.811969], [3.105602, 2.888248, 19.663802], [2.919905, -0.002158, 1.975659], [2.880599, 0.000357, 9.84745], [2.959057, 0.002237, 17.69675], [5.882234, 2.9319, 2.015161], [0.000779, 2.879592, 9.85198], [0.189024, 2.892174, 17.692773], [2.933688, 5.759661, 5.916275], [2.881025, 5.758805, 13.776488], [0.127889, 2.887356, 5.943746], [0.001846, 2.87957, 13.771958], [0.065055, 2.942016, 21.681685], [1.217836, 1.66374, 23.342832], [1.302631, 1.576958, 31.517883], [1.290077, 1.58683, 39.655832], [4.058285, 1.189911, 23.781218], [4.182131, 1.302838, 32.10454], [4.165872, 1.282126, 40.224374], [4.33351, 1.362996, 0.042561], [1.717388, 4.59914, 23.52521], [1.581681, 4.456458, 31.517883], [1.599619, 4.468971, 39.665883], [4.494567, 4.149198, 23.954842], [4.461181, 4.182338, 32.10454], [4.484041, 4.156743, 40.226734], [4.481317, 4.246432, 0.141338], [0.341116, 0.098036, 25.691659], [0.372228, 0.029283, 33.842398], [0.363654, 0.023793, 41.971456], [2.528642, 2.896199, 25.697402], [2.512084, 2.908782, 33.842398], [2.530101, 2.894382, 41.97492], [1.293713, 1.592579, 28.023608], [1.302631, 1.576958, 36.166915], [1.298315, 1.573996, 44.297838], [4.180163, 1.297928, 27.478601], [4.182131, 1.302838, 35.580257], [4.1574, 1.259207, 43.774591], [1.602943, 4.473145, 27.986997], [1.581681, 4.456458, 36.166915], [1.630867, 4.490419, 44.243667], [4.493837, 4.158682, 27.453068], [4.461181, 4.182338, 35.580257], [4.513833, 4.125216, 43.766822], [5.495094, 5.614051, 21.612549], [5.401168, 5.708518, 29.774809], [5.391584, 5.730014, 37.904773], [5.545782, 5.65174, 46.060528], [3.247543, 2.862166, 29.777054], [3.251728, 2.850514, 37.904773], [3.215291, 2.941698, 46.037705], [0.016583, -0.001714, 23.650853], [0.002406, 0.000149, 31.811212], [-0.002472, -0.002458, 39.93715], [2.867306, 2.885842, 23.657292], [2.881906, 2.879648, 31.811212], [2.887363, 2.87439, 39.937579], [2.897885, 2.883886, 0.012025], [-0.002176, 0.006143, 27.7374], [0.002406, 0.000149, 35.873586], [0.005924, -0.00325, 44.00635], [2.895185, 2.872946, 27.741031], [2.881906, 2.879648, 35.873586], [2.874804, 2.862365, 44.00975], [2.899686, 5.634187, 25.680359], [2.931746, 5.689659, 33.842398], [2.90335, 5.679702, 41.985328], [5.747885, 2.793599, 25.6979], [5.711566, 2.810158, 33.842398], [5.721749, 2.809561, 41.977654], [2.939464, 0.066527, 21.769943], [2.833693, 0.07012, 29.766576], [2.832066, 0.069639, 37.904773], [2.779354, 0.001795, 46.042757], [0.045825, 2.962701, 29.767344], [0.052246, 2.949138, 37.904773], [-0.035983, 2.997938, 46.09877]]}}, "run_times": ["r²SCAN relaxation of a strained layer in the DFT code, 4 runs (20 atoms): 39 to 63 s each on 16 vCPUs (AMD EPYC).", "r²SCAN bands and permittivity of a strained layer in the DFT code, 2 runs (20 atoms): 101 to 135 s each on 16 vCPUs (AMD EPYC).", "r²SCAN, HSE06, dielectric-dependent hybrid and spin–orbit levels of a strained layer in the DFT code, 2 runs (20 atoms): 133 to 162 s each on 16 vCPUs (AMD EPYC).", "r²SCAN relaxation of the superlattice (120 atoms): 285 s on 16 vCPUs (AMD EPYC)."]}